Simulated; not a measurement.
{"formula": "Ra2IBrF2", "space_group": "P4mm", "property": "relaxed structure and formation energy", "method": {"name": "r²SCAN+rVV10", "program": "dft", "known_error": "On compounds with a large volume per atom in our tests, it missed measured formation enthalpies by 0.06 eV per atom and volumes by 1.7% on average."}, "notes": ["A learned potential took the relaxation's first steps, and DFT finished it. No distortion of lower symmetry was looked for, except any that an order of spins or orbitals brings, so the crystal may be unstable against one.", "The values with spin–orbit coupling rest on a further run, with no atom moved. All the others leave it out.", "The hull is built from a list of measured and predicted phases of these elements, in the same method. Most of those were relaxed by a learned potential and then loosely by DFT, which in a few left the potential's cell as it was.", "A label such as Ra1 counts that element's sites, in the structure's order.", "The formation energy is relative to bcc Ra, solid I₂, solid Br₂ and F₂ molecules.", "Our list of phases has no other structure of this formula, so none was compared.", "Nearly all the compounds of Ra from which the hull is built are copies of like elements' compounds, so a missing competing phase is likelier than usual.", "Radium has no stable isotope, so this crystal is radioactive.", "The gap of a halide in r²SCAN+rVV10 is typically 25 to 35% too narrow, by our tests.", "With spin–orbit coupling a gap in r²SCAN+rVV10 is usually too narrow, so it needn't be nearer the real one than the gap without."], "structure": {"cell": {"a": 4.715, "c": 7.822}, "sites": [["Ra", "1a", 0, 0, 0], ["Ra", "1b", 0.5, 0.5, 0.3593], ["I", "1a", 0, 0, 0.5402], ["Br", "1b", 0.5, 0.5, 0.852], ["F", "2c", 0.5, 0, 0.183]], "relaxed_in": "r²SCAN+rVV10", "before_relaxation": {"source": "a guess, made by putting other elements into another crystal's structure, with its cell estimated from like compounds, by learned potentials and a fit to DFT's volumes", "space_group": "P4mm", "cell": {"a": 4.768, "c": 8.169}, "sites": [["Ra", "1a", 0, 0, 0], ["Ra", "1b", 0.5, 0.5, 0.3518], ["I", "1a", 0, 0, 0.5461], ["Br", "1b", 0.5, 0.5, 0.8574], ["F", "2c", 0.5, 0, 0.1808]]}}, "values": {"formation_energy_eV_per_atom": -3.276, "energy_above_hull_meV_per_atom": 11, "cohesive_energy_eV_per_atom": 4.62, "band_gap_eV": 5.01, "gap_is_direct": true, "least_direct_gap_eV": 5.01, "density_g_per_cm3": 6.65, "volume_Å3_per_atom": 28.98, "magnetic_order": "none", "formation_energy_with_spin_orbit_eV_per_atom": -3.269, "band_gap_with_spin_orbit_eV": 4.68, "least_direct_gap_with_spin_orbit_eV": 4.68, "dimensions_of_bonding": 3, "is_polar": true, "nearest_neighbours_Å": {"Ra–F": 2.73, "Br–F": 3.5, "Ra–I": 3.6}, "neighbours": {"Ra1": "4 F at 2.76 Å, 4 Br at 3.53 Å and 1 I at 3.60 Å [1 more I at 4.23 Å]", "Ra2": "4 F at 2.73 Å, 4 I at 3.62 Å and 2 Br at 3.85 and 3.97 Å", "I": "5 Ra (1 at 3.60 and 4 at 3.62 Å)", "Br": "4 F at 3.50 Å and 6 Ra (4 at 3.53, 1 at 3.85 and 1 at 3.97 Å)", "F": "4 Ra (2 at 2.73 and 2 at 2.76 Å)"}, "lowest_mixture_of_other_formulas": [{"formula": "RaBrF", "space_group": "P4/nmm", "share_of_atoms": 0.5, "formation_energy_eV_per_atom": -3.401, "structure_is_by_analogy": true}, {"formula": "RaIF", "space_group": "P4/nmm", "share_of_atoms": 0.5, "formation_energy_eV_per_atom": -3.173, "structure_is_by_analogy": true}], "energy_above_that_mixture_meV_per_atom": 11}, "notes_on_the_results": {"notes": ["Through its 1 I, 4 Br and 4 F, Ra1 shares faces with 8 Ra, edges with 4 Ra, and corners with 4 Ra. Through its 4 I, 2 Br and 4 F, Ra2 shares faces with 8 Ra, edges with 4 Ra, and corners with 6 Ra.", "The relaxed crystal is itself among the listed phases, one built by analogy with a form of Ba₂IBrF₂.", "No moments survive from a start with parallel spins.", "The band gap is direct, at Γ."]}, "run_times": {"relaxation_and_ground_state": ["The learned potential PET-MAD, first guess at the structure, which DFT may not use (6 atoms): 10 s on 4 vCPUs (Intel Xeon).", "r²SCAN+rVV10 single point, 3 runs (6 atoms): from 15 s (36 k-points) to 50 s (75 k-points, spin-polarised) on 4 vCPUs (Intel Xeon), summing to 88 s.", "r²SCAN+rVV10 relaxation (6 atoms, 75 k-points, 8 steps): 2.6 min on 4 vCPUs (Intel Xeon).", "r²SCAN+rVV10 single point with band energies, 2 runs (6 atoms, 75 k-points): 25 s (bands at 3 k-points) and 45 s (bands at 58 k-points) on 4 vCPUs (Intel Xeon).", "r²SCAN+rVV10+SOC single point with band energies (6 atoms, 36 k-points, bands at 9 k-points): 61 s on 4 vCPUs (Intel Xeon).", "r²SCAN+rVV10+SOC single point with band energies (6 atoms, 36 k-points, with a search for the band edges over many further k-points): 26 s on 16 vCPUs (AMD EPYC).", "Together these used 33 vCPU-minutes."]}}